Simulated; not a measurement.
{"series": "Capture at the levels of P_In in zinc-blende InP", "what_changes": "the charge", "about": "These values are gathered from the members' own records, and the series may have further members that aren't given here. A pair of members is compared in the methods that have both. The methods disagree on it if two put it in opposite orders, each by more than any stated margin, and it's otherwise too close to tell if one is within that margin. Signs are counted likewise. A percentage is null where the mean size is within the margin. Agreement between methods doesn't show that they're right.", "quantities": [{"quantity": "the level above the valence band, in eV", "methods_and_checks": ["DFT, in supercells of 120 to 224 sites, with the screened hybrid HSE06, r²SCAN with 1/ε∞ of exact exchange (DD-r²SCAN), the middle-range hybrid HISS and plain r²SCAN. Each has its own band edges and its own curves, along the line between the two charges' minima. A small v is a vacancy. HSE06's levels passed their lab check, missing 55 measured ones, mostly in Si, Ge and GaN, by 0.13 eV on average (10% of the gap), while HISS's and r²SCAN's failed it. HSE06's differences within a host missed by 0.14 eV, nearly their own mean size, its only three in oxides were about 0.4 eV too shallow, and no gate oxide or silicon nitride was checked."], "members": [{"member": "(+2/+1)", "HSE06": 0.99, "DD-r²SCAN": 0.95, "HISS": 1.16, "r²SCAN": 0.69}, {"member": "(+1/0)", "note": "Its own record has further notes.", "HSE06": 1.12, "DD-r²SCAN": 1.16, "HISS": 1.32, "r²SCAN": 0.88}], "agreement": {"margin": 0.03, "all methods": {"on_each_member's_sign": {"disagree": 0}, "on_each_pair's_order": {"disagree": 0}}, "DD-r²SCAN against HSE06": {"on_each_member's_sign": {"disagree": 0}, "on_each_pair's_order": {"disagree": 0}, "mean_difference": 0.0, "mean_absolute_difference_as_percent_of_the_mean_size": 3.8, "mean_absolute_difference_in_changes_between_members_as_percent_of_their_mean_size": 61.5}, "HISS against HSE06": {"on_each_member's_sign": {"disagree": 0}, "on_each_pair's_order": {"disagree": 0}, "mean_difference": 0.185, "mean_absolute_difference_as_percent_of_the_mean_size": 17.5, "mean_absolute_difference_in_changes_between_members_as_percent_of_their_mean_size": 23.1}, "r²SCAN against HSE06": {"on_each_member's_sign": {"disagree": 0}, "on_each_pair's_order": {"disagree": 0}, "mean_difference": -0.27, "mean_absolute_difference_as_percent_of_the_mean_size": 25.6, "mean_absolute_difference_in_changes_between_members_as_percent_of_their_mean_size": 46.2}}}, {"quantity": "the mean of the two charges' relaxation energies, in eV", "methods_and_checks": ["DFT, in supercells of 120 to 224 sites, with the screened hybrid HSE06, r²SCAN with 1/ε∞ of exact exchange (DD-r²SCAN), the middle-range hybrid HISS and plain r²SCAN. Each has its own band edges and its own curves, along the line between the two charges' minima. A small v is a vacancy. These missed their lab check: 20 in HSE06, mostly in GaN, were too large by 0.17 eV on average (53% of their mean), as an offset and not a factor, though changes within a host were good to 28%."], "members": [{"member": "(+2/+1)", "HSE06": 0.4, "DD-r²SCAN": 0.43, "HISS": 0.56, "r²SCAN": 0.33}, {"member": "(+1/0)", "note": "Its own record has further notes.", "HSE06": 0.22, "DD-r²SCAN": 0.21, "HISS": 0.25, "r²SCAN": 0.19}], "agreement": {"margin": 0.03, "all methods": {"on_each_member's_sign": {"disagree": 0}, "on_each_pair's_order": {"disagree": 0}}, "DD-r²SCAN against HSE06": {"on_each_member's_sign": {"disagree": 0}, "on_each_pair's_order": {"disagree": 0}, "mean_difference": 0.01, "mean_absolute_difference_as_percent_of_the_mean_size": 6.5, "mean_absolute_difference_in_changes_between_members_as_percent_of_their_mean_size": 22.2}, "HISS against HSE06": {"on_each_member's_sign": {"disagree": 0}, "on_each_pair's_order": {"disagree": 0}, "mean_difference": 0.095, "mean_absolute_difference_as_percent_of_the_mean_size": 30.6, "mean_absolute_difference_in_changes_between_members_as_percent_of_their_mean_size": 72.2}, "r²SCAN against HSE06": {"on_each_member's_sign": {"disagree": 0}, "on_each_pair's_order": {"disagree": 0}, "mean_difference": -0.05, "mean_absolute_difference_as_percent_of_the_mean_size": 16.1, "mean_absolute_difference_in_changes_between_members_as_percent_of_their_mean_size": 22.2}}}, {"quantity": "the classical barrier to capturing an electron, in eV, where the level is in the gap and the curves give one under 2.5", "methods_and_checks": ["DFT, in supercells of 120 to 224 sites, with the screened hybrid HSE06, r²SCAN with 1/ε∞ of exact exchange (DD-r²SCAN), the middle-range hybrid HISS and plain r²SCAN. Each has its own band edges and its own curves, along the line between the two charges' minima. A small v is a vacancy. These missed their lab check: half of 16 in HSE06 were 0.12 to 2.3 eV where the measured activation energy is under 0.09, so a high one doesn't show that the real capture is slow."], "members": [{"member": "(+2/+1)", "note": "HSE06's, DD-r²SCAN's, HISS's and r²SCAN's rest on an extended curve.", "HSE06": 0.02, "r²SCAN": 0.02}, {"member": "(+1/0)", "note": "Its own record has further notes. HISS's rests on an extended curve.", "HSE06": 0.0, "DD-r²SCAN": 0.02, "HISS": 0.03, "r²SCAN": 0.0}]}, {"quantity": "the classical barrier to capturing a hole, in eV, where the level is in the gap and the curves give one under 2.5", "methods_and_checks": ["DFT, in supercells of 120 to 224 sites, with the screened hybrid HSE06, r²SCAN with 1/ε∞ of exact exchange (DD-r²SCAN), the middle-range hybrid HISS and plain r²SCAN. Each has its own band edges and its own curves, along the line between the two charges' minima. A small v is a vacancy. These missed their lab check: half of 16 in HSE06 were 0.12 to 2.3 eV where the measured activation energy is under 0.09, so a high one doesn't show that the real capture is slow."], "members": [{"member": "(+2/+1)", "note": "r²SCAN's rests on an extended curve.", "DD-r²SCAN": 0.08, "HISS": 0.07, "r²SCAN": 0.04}, {"member": "(+1/0)", "note": "Its own record has further notes."}]}]}